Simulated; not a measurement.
{"formula": "AgBi3O2(PO4)2", "space_group": "P1", "property": "point defect", "of": {"defect": "interstitial Ag"}, "method": {"name": "HSE06 supercell at one k-point, with the atoms held where r²SCAN left them after a search in PBEsol, and corrected for its size", "program": "VASP 6.6.1, with our DFT code for the band gap and the permittivities, and pydefect 0.10.1 for the correction"}, "notes": ["Charges from +3 to −1 were calculated, in a supercell of 80 atoms whose images lie 10.8 Å apart. There, at one mean-value k-point, away from Γ, VASP relaxed ten defect structures with PBEsol, and then, with r²SCAN, the best at each charge that the defect held. A relaxation stops, often at its first step in the second functional, once it is predicted to gain under 4 meV more in the first or 8 meV in the second, and that gain is counted. One that runs out of steps may have up to 50 meV left. The size correction (after Kumagai and Oba) uses a static permittivity of 17 to 32 by axis.", "Where Ag has a partly filled d or f shell, its levels are less sure, since its structures and spins come from semilocal functionals, and a hybrid too can misplace such a shell.", "Each charge's spin was chosen at a k-point that splits degenerate levels, and in PBEsol unless another came close there, so a higher one may be the true one. Only its likeliest places were calculated, so a lower one may have been missed. Only the nearest neighbours are listed, so longer bonds may be left out.", "The remaining notes are on the crystal's structure and ground state.", "r²SCAN puts Cu's and Ag's filled d levels too high, so such a compound's gap is typically 0.8 to 1.5 eV too narrow, and can close.", "With spin–orbit coupling a gap in r²SCAN is usually too narrow, so it needn't be nearer the real one than the gap without."], "caution": "Some of these results are doubtful; see the notes after them.", "values": {"host_band_gap_eV": 3.72, "stable_charges": [1, 0, -1], "transition_levels": [{"charges": "+1/0", "above_valence_band_eV": 2.43, "below_conduction_band_eV": 1.29}, {"charges": "0/-1", "above_valence_band_eV": 2.48, "below_conduction_band_eV": 1.24}]}, "structure": {"cell": {"a": 5.673, "b": 6.636, "c": 6.885, "alpha": 105.64, "beta": 109.56, "gamma": 99.34}, "sites": [["Ag", "1a", 0, 0, 0], ["Bi", "1a", 0.18, 0.5857, 0.072], ["Bi", "1a", 0.4304, 0.1922, 0.7336], ["Bi", "1a", 0.7499, 0.4104, 0.327], ["P", "1a", 0.3911, 0.6506, 0.6555], ["P", "1a", 0.8098, 0.9665, 0.4295], ["O", "1a", 0.2112, 0.6411, 0.4251], ["O", "1a", 0.2132, 0.5123, 0.7303], ["O", "1a", 0.3527, 0.3189, 0.064], ["O", "1a", 0.5036, 0.8876, 0.8157], ["O", "1a", 0.5965, 0.0818, 0.4408], ["O", "1a", 0.6054, 0.5406, 0.6436], ["O", "1a", 0.6696, 0.7254, 0.2754], ["O", "1a", 0.8249, 0.3502, 0.0138], ["O", "1a", 0.9751, 0.0839, 0.3334], ["O", "1a", 0.9912, 0.9746, 0.6555]], "relaxed_in": "r²SCAN", "starting_structure": "a guess, made by putting other elements into another crystal's structure, and relaxing or resizing it with learned potentials"}, "ground_state": {"method": "r²SCAN", "program": "our DFT code", "energy_above_hull_meV_per_atom": 5, "magnetic_order": "none"}, "notes_on_the_results": {"notes": ["VASP then ran HSE06 on three of the defect's structures and on the perfect cell, with the atoms held. Those are the states that were stable in r²SCAN or might become so, with any other spin that lay lowest in PBEsol but that neither of the two could hold, and the hybrid hasn't tested any other charge. The valence-band top is the perfect cell's highest level, moved by r²SCAN's step from its k-point to the true top, and the gap of 3.7 eV is HSE06's by our DFT code. These values leave out spin–orbit coupling, which narrows the ground state's gap by 0.46 eV.", "As the Fermi level rises through the gap, the defect's charge goes from +1 to 0, then −1. (+1/0) lies 2.43 eV above the valence-band top and 1.29 eV below the conduction-band bottom. (0/−1) lies 2.48 eV above the valence-band top and 1.24 eV below the conduction-band bottom.", "Counting from the valence-band top, the study from r²SCAN's energies, in the same gap, has (+1/0) at 2.44 eV; (0/−1) at 2.49 eV.", "At a charge of +1, it has 5 O at 2.30 to 2.59 Å, 1 Ag at 2.62 Å, 1 P at 2.70 Å and 1 Bi at 2.78 Å. At a charge of 0, with one unpaired electron and 76% of the atoms' spin on one Bi, two Ag and one O, it has 3 O at 2.25 to 2.30 Å and 1 Ag at 2.57 Å, and one Ag atom has moved 1.3 Å away from it. At a charge of −1, it has 3 O at 2.26 to 2.36 Å and 1 Ag at 2.49 Å, and one Ag atom has moved 1.3 Å away from it.", "The charge 0 is stable by only 0.02 eV, which is within this method's error, so it may not be stable at all. In such a compound of Bi, HSE06's gap may be too wide as well as too narrow, and the levels' depths err with it."], "on_the_method": {"known_error": "This sort of defect wasn't checked systematically, but donors' levels deeper than 0.1 eV were 0.3 eV from measured ones on average, and anion vacancies' 0.5 eV."}}, "run_times": {"this_property": ["Our DFT code, r²SCAN single point (16 atoms, 48 k-points): 19 s on 4 vCPUs (AMD EPYC).", "Our DFT code, HSE06 single point with band energies (16 atoms, 48 k-points, bands at 3 k-points): 3.0 min on 16 vCPUs (AMD EPYC).", "Our DFT code, r²SCAN single point with band energies (16 atoms, 100 k-points, bands at 4 k-points): 12 s on 16 vCPUs (AMD EPYC).", "Our DFT code, r²SCAN DFPT Γ-point phonons, permittivity and Born charges with their ground state (16 atoms, 80 k-points, further k-points of its own for the field's response): 92 s on 16 vCPUs (AMD EPYC).", "pydefect, finite-size charge corrections, 12 runs: 2 to 3 s each on 4 vCPUs, summing to 33 s.", "Its runs, timed or not, include those on the perfect crystal, and the semilocal search for the defect's structures."]}}